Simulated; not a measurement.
{"series": "Scattering at the faces of Mo (bcc), with half of a further layer, as a strip between two straight steps", "what_changes": "the face", "about": "These values are gathered from the members' own records, and the series may have further members that aren't given here. A pair of members is compared in the methods that have both. The methods disagree on it if two put it in opposite orders, each by more than any stated margin, and it's otherwise too close to tell if one is within that margin. Signs are counted likewise. A percentage is null where the mean size is within the margin. Agreement between methods doesn't show that they're right.", "quantities": [{"quantity": "drift_lost", "methods_and_checks": ["Plane-wave PAW DFT in the DFT code gave the probabilities with which the face reflects each Bloch state at the Fermi level of a half-infinite crystal into each other one. Boltzmann's equation then gave what that costs a current along the face, with the crystal's own band velocities and one mean free path for all states. Nothing is fitted. Structures were relaxed in r²SCAN (with rVV10 under a sheet), in cells about 1 nm wide, but for steps and ordered layers. A learned potential first relaxed any defects and roughness, and annealed or melted any cover that was laid at random, which may have ordered. All methods share those structures. Faces and their endings were chosen by their geometry, and not by their energies. drift_lost is 0 for a face that keeps every electron's velocity along it, and 1 for a diffuse one, and it passes 1 where electrons are turned back. One minus it is the specularity that gives a thick film the same resistivity under Fuchs' boundary condition on this crystal's own Fermi surface. That isn't the one that the free-electron formula would fit, nor the share that keeps its wavevector. The added resistivity times the thickness is for one such face on a film that is much thicker than the mean free path, and doesn't depend on that path. Both are means over the current's directions in the face, unless one is named. A point defect's cross-section is the rise in drift_lost over the flat bare face's, times the area for each defect. The atoms are frozen. Left out are roughness on scales beyond the cell, any conduction by surface states or by a covering layer itself, collisions while an electron lingers at the face, and a thin film's own quantised bands. This method missed its lab check. The main method differed from 14 measured rises in resistivity of thin single-crystal films, of 6 elemental metals, by a factor of 1.8 on average (all too low), with a guessed roughness or cover and the other face diffuse. In the one magnet it was over fourfold too low. It differed from 12 measured effects of covering or roughening a face by a factor of 2.0 on average, and on differences between one metal's covers did hardly better than predicting none. Nearly all of those measurements are from one laboratory. No compound has a firm check. Earlier calculations of scattering at faces missed too. For adsorbates in eight small cells, a cutoff of 570 eV, a thicker slab and a denser self-consistent mesh each moved drift_lost by at most 1.5%, four times the summed k-points by at most 3% (but one bare face's by 7%), and a deeper and finer relaxation by at most 6%. Cells 1.5 times as wide moved it by at most 3% for four rough faces and by +13% for an oxidised one, and raised four lone adsorbates' cross-sections by 0 to 23%. A smearing of 0.2 eV can itself change a face's reflections. Quantum wave packets, in tight-binding models fitted to DFT, were run on wide unrelaxed films 4 to 10 nm thick, with a lifetime of 15 fs. Their rise over the bulk's resistivity was the following multiple of this model's for the same finite film: 1.07 to 1.4 for rough Cu(111) and Cu(100), 1.4 to 1.6 for rough Rh(111), 1.6 to 2.4 for rough Mo(100), 0.8 to 0.9 for flat Cu(111), 1.2 to 1.3 for flat Rh(111), and 1.6 to 1.9 for flat Mo(100). On flat Cu(100) they gave a rise of 2 to 4%, where this model gives under 0.5%."], "members": [{"member": "Mo(110)", "note": "A whole layer of the conductor is 2.23 Å thick. Its steps are about 12.9 Å apart.", "r²SCAN": 0.515, "PBEsol": 0.503, "LAK": 0.523}, {"member": "Mo(100)", "note": "A whole layer of the conductor is 1.58 Å thick. Its steps are about 12.6 Å apart. In this cell the flat bare face is unreconstructed, though in a wider one it reconstructs, and its drift_lost in r²SCAN is then 0.63 at the Fermi level.", "r²SCAN": 0.79, "PBEsol": 0.778, "LAK": 0.791}, {"member": "Mo(211)", "note": "A whole layer of the conductor is 1.29 Å thick. Its steps are about 13.4 Å apart.", "r²SCAN": 0.56, "PBEsol": 0.566, "LAK": 0.551}, {"member": "Mo(111)", "note": "A whole layer of the conductor is 1.82 Å thick. Its steps are about 11.6 Å apart.", "r²SCAN": 0.841, "PBEsol": 0.855, "LAK": 0.829}], "agreement": {"margin": 0.02, "all methods": {"on_each_member's_sign": {"agree": 4, "disagree": 0}, "on_each_pair's_order": {"agree": 6, "disagree": 0}}, "PBEsol against r²SCAN": {"on_each_member's_sign": {"agree": 4, "disagree": 0}, "on_each_pair's_order": {"agree": 6, "disagree": 0}, "mean_difference": -0.001, "mean_absolute_difference_as_percent_of_the_mean_size": 1.6, "mean_absolute_difference_in_changes_between_members_as_percent_of_their_mean_size": 7.9}, "LAK against r²SCAN": {"on_each_member's_sign": {"agree": 4, "disagree": 0}, "on_each_pair's_order": {"agree": 6, "disagree": 0}, "mean_difference": -0.003, "mean_absolute_difference_as_percent_of_the_mean_size": 1.1, "mean_absolute_difference_in_changes_between_members_as_percent_of_their_mean_size": 5.8}}}, {"quantity": "one face's added resistivity times the film's thickness, in µΩ cm nm", "methods_and_checks": ["Plane-wave PAW DFT in the DFT code gave the probabilities with which the face reflects each Bloch state at the Fermi level of a half-infinite crystal into each other one. Boltzmann's equation then gave what that costs a current along the face, with the crystal's own band velocities and one mean free path for all states. Nothing is fitted. Structures were relaxed in r²SCAN (with rVV10 under a sheet), in cells about 1 nm wide, but for steps and ordered layers. A learned potential first relaxed any defects and roughness, and annealed or melted any cover that was laid at random, which may have ordered. All methods share those structures. Faces and their endings were chosen by their geometry, and not by their energies. drift_lost is 0 for a face that keeps every electron's velocity along it, and 1 for a diffuse one, and it passes 1 where electrons are turned back. One minus it is the specularity that gives a thick film the same resistivity under Fuchs' boundary condition on this crystal's own Fermi surface. That isn't the one that the free-electron formula would fit, nor the share that keeps its wavevector. The added resistivity times the thickness is for one such face on a film that is much thicker than the mean free path, and doesn't depend on that path. Both are means over the current's directions in the face, unless one is named. A point defect's cross-section is the rise in drift_lost over the flat bare face's, times the area for each defect. The atoms are frozen. Left out are roughness on scales beyond the cell, any conduction by surface states or by a covering layer itself, collisions while an electron lingers at the face, and a thin film's own quantised bands. This method missed its lab check. The main method differed from 14 measured rises in resistivity of thin single-crystal films, of 6 elemental metals, by a factor of 1.8 on average (all too low), with a guessed roughness or cover and the other face diffuse. In the one magnet it was over fourfold too low. It differed from 12 measured effects of covering or roughening a face by a factor of 2.0 on average, and on differences between one metal's covers did hardly better than predicting none. Nearly all of those measurements are from one laboratory. No compound has a firm check. Earlier calculations of scattering at faces missed too. For adsorbates in eight small cells, a cutoff of 570 eV, a thicker slab and a denser self-consistent mesh each moved drift_lost by at most 1.5%, four times the summed k-points by at most 3% (but one bare face's by 7%), and a deeper and finer relaxation by at most 6%. Cells 1.5 times as wide moved it by at most 3% for four rough faces and by +13% for an oxidised one, and raised four lone adsorbates' cross-sections by 0 to 23%. A smearing of 0.2 eV can itself change a face's reflections. Quantum wave packets, in tight-binding models fitted to DFT, were run on wide unrelaxed films 4 to 10 nm thick, with a lifetime of 15 fs. Their rise over the bulk's resistivity was the following multiple of this model's for the same finite film: 1.07 to 1.4 for rough Cu(111) and Cu(100), 1.4 to 1.6 for rough Rh(111), 1.6 to 2.4 for rough Mo(100), 0.8 to 0.9 for flat Cu(111), 1.2 to 1.3 for flat Rh(111), and 1.6 to 1.9 for flat Mo(100). On flat Cu(100) they gave a rise of 2 to 4%, where this model gives under 0.5%."], "members": [{"member": "Mo(110)", "note": "A whole layer of the conductor is 2.23 Å thick. Its steps are about 12.9 Å apart.", "r²SCAN": 5.42, "PBEsol": 5.15, "LAK": 5.69}, {"member": "Mo(100)", "note": "A whole layer of the conductor is 1.58 Å thick. Its steps are about 12.6 Å apart. In this cell the flat bare face is unreconstructed, though in a wider one it reconstructs, and its drift_lost in r²SCAN is then 0.63 at the Fermi level.", "r²SCAN": 10.1, "PBEsol": 9.53, "LAK": 10.64}, {"member": "Mo(211)", "note": "A whole layer of the conductor is 1.29 Å thick. Its steps are about 13.4 Å apart.", "r²SCAN": 6.42, "PBEsol": 6.3, "LAK": 6.53}, {"member": "Mo(111)", "note": "A whole layer of the conductor is 1.82 Å thick. Its steps are about 11.6 Å apart.", "r²SCAN": 9.71, "PBEsol": 9.63, "LAK": 9.85}], "agreement": {"margin": 0.3, "all methods": {"on_each_member's_sign": {"agree": 4, "disagree": 0}, "on_each_pair's_order": {"agree": 5, "disagree": 0, "too_close_to_tell": 1}}, "PBEsol against r²SCAN": {"on_each_member's_sign": {"agree": 4, "disagree": 0}, "on_each_pair's_order": {"agree": 5, "disagree": 0, "too_close_to_tell": 1}, "mean_difference": -0.26, "mean_absolute_difference_as_percent_of_the_mean_size": 3.3, "mean_absolute_difference_in_changes_between_members_as_percent_of_their_mean_size": 9.3}, "LAK against r²SCAN": {"on_each_member's_sign": {"agree": 4, "disagree": 0}, "on_each_pair's_order": {"agree": 6, "disagree": 0}, "mean_difference": 0.265, "mean_absolute_difference_as_percent_of_the_mean_size": 3.3, "mean_absolute_difference_in_changes_between_members_as_percent_of_their_mean_size": 8.2}}}]}